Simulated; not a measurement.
{"formula": "VWAsP", "space_group": "Pmn2_1", "property": "magnetic ground state among collinear orders", "method": {"name": "r²SCAN", "program": "dft", "known_error": "On metals of V to Ni other than oxides and halides in our tests, it told rightly whether a magnet has a net moment or is an antiferromagnet in 82 of 96, made strong magnets' net moments 14% too large on average, and gave moments to 13 of 22 that have no magnetic order. Its competing phases and elements may have used any of our builds. Put on one zero, their energies agreed within 0.13 meV per atom in nine of ten, but about one magnetic run in fifty ended in another state."}, "notes": ["The moments are spins alone, and a site's is that within a sphere whose radius is about 0.4 of its atom's shortest bond.", "The values with spin–orbit coupling rest on a further run, with no atom moved and the spins started along c. All the others leave it out.", "Plain r²SCAN's moments in the antiferromagnetic metals that we tested were about right where the measured ones are large, but 1 to 2 μB too high where those are about 2 μB or less. Plain r²SCAN also gives moments, small or large, to many metals that have no magnetic order."], "caution": "Some of these results are doubtful; see the notes after them.", "values": {"magnetic_order": "antiferromagnetic", "kind_of_order_is_decided_in_this_method": true, "net_moment_μB_per_formula_unit": 0.0, "site_moments_μB": {"V": [0.86, -0.86]}, "with_spin_orbit": {"sizes_of_spin_moments_μB": {"V": 0.87}}, "without_it_on_the_same_k_points": {"sizes_of_spin_moments_μB": {"V": 0.86}}, "list_of_orders": [{"order": "the ground state's order (spins opposed in all of the V–V pairs at 3.32 Å, half at 4.43 Å, half at 4.70 Å and none at 6.23 Å)", "energy_meV_per_magnetic_atom": -9.3}, {"order": "spins opposed in all of the V–V pairs at 3.32 Å, half at 4.43 Å, half at 4.70 Å and half at 6.23 Å (0.6 μB on V)", "energy_meV_per_magnetic_atom": -8.1}, {"order": "spins opposed in none of the V–V pairs at 3.32 Å, half at 4.43 Å, half at 4.70 Å and all at 6.23 Å (0.5 μB on V)", "energy_meV_per_magnetic_atom": -6.8}, {"order": "spins opposed in all of the V–V pairs at 3.32 Å, half at 4.43 Å, half at 4.70 Å and all at 6.23 Å (0.6 μB on V)", "energy_meV_per_magnetic_atom": -6.1}, {"order": "parallel spins (0.3 μB on V)", "energy_meV_per_magnetic_atom": 0}]}, "structure": {"cell": {"a": 3.319, "b": 5.78, "c": 6.253}, "sites": [["V", "2a", 0, 0.2327, 0], ["W", "2a", 0, 0.7556, 0.1238], ["As", "2a", 0, 0.56, 0.7406], ["P", "2a", 0, 0.0524, 0.3865]], "relaxed_in": "r²SCAN", "starting_structure": "a calculated one, made by putting other elements into a structure from the Materials Project or the Crystallography Open Database and relaxing it with the learned potential PET-OMat"}, "ground_state": {"method": "r²SCAN", "program": "dft", "energy_above_hull_meV_per_atom": 61}, "notes_on_the_results": {"notes": ["By their coarse meshes of k-points, the list's energies can be several meV off.", "Spins are opposed in all of the V–V pairs at 3.32 Å and in half at 4.45 Å. The spins form alternating (110) layers, 2.9 Å apart.", "This is the lowest state found from 13 collinear starts. The list's distances and energies, per V, are from rougher runs with fewer k-points, on the structure relaxed from parallel spins. With the two compared states relaxed and with the full k-points, this state lies 14.5 meV per V below parallel spins. The list leaves out further states, from −1.7 up."]}}